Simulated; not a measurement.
{"formula": "Sr3Al2Ge2", "space_group": "Immm", "property": "dilute substitutional solute", "of": {"solute": "Pd"}, "method": {"name": "r²SCAN supercell, relaxed in a fixed cell and corrected for its strain", "program": "dft", "known_error": "In pure non-magnetic metals, plain r²SCAN missed 22 measured heats of solution by 0.13 eV on average and up to 0.5, 32 changes of volume by 0.6 Å³ and up to 3.8, with transition metals' the worst, and 18 bindings with a vacancy by 0.07 eV and up to 0.2, and all three heats at saturation were 0.3 to 0.7 eV too high; no compound was checked."}, "notes": ["One atom of Pd took the place of one of Al or Ge or Sr in a supercell of 56 atoms that repeats every 9.7 Å, and the atoms were relaxed in the fixed cell. Each of four unlike sites was calculated.", "An element's sites are numbered in the order in which the structure lists them."], "values": {"replaces": "Al", "heat_of_solution_from_its_element_eV": -0.76, "chemical_potential_of_the_replaced_atom_for_that_heat_from_its_element_eV": -0.41, "heat_of_solution_at_saturation_eV": 0.68, "change_of_volume_Å3_per_solute_atom": 0.1}, "structure": {"cell": {"a": 4.234, "b": 4.87, "c": 19.234}, "sites": [["Sr", "2a", 0, 0, 0], ["Sr", "4j", 0.5, 0, 0.1844], ["Al", "4i", 0, 0, 0.4336], ["Ge", "4j", 0.5, 0, 0.3595]], "relaxed_in": "r²SCAN", "starting_structure": "a calculated one from the Materials Project"}, "ground_state": {"method": "r²SCAN", "program": "dft", "energy_above_hull_meV_per_atom": 0, "magnetic_order": "none"}, "notes_on_the_results": {"notes": ["Its heat of solution on Al is −0.76 eV, counted from fcc Pd (space group Fm-3m, ferromagnetic in r²SCAN, unlike the real metal; the moments lower that metal by about 10 meV per Pd atom), so dissolving it gives off heat. That is for the growth of the host that favours the solute most, with a chemical potential, counted from the element at 0 K, of −0.41 eV for Al, in equilibrium with solid Sr₂Ge from the Materials Project and solid SrGe from the Materials Project. The heat would be −0.48 eV on Ge, 0.25 eV on Sr2 and 0.70 eV on Sr1, in the growth that favours each. So those differences needn't be site preferences. The Pd prefers the site of Al to that of Ge by 0.71 eV where the host is grown poorest in Al, the site of Al to that of Ge by 0.17 eV where it is poorest in Ge, and the site of Al to that of Sr2 by 0.83 eV where it is poorest in Sr. At saturation the heat on Al is 0.68 eV, with chemical potentials, counted from the elements at 0 K, of −1.44 eV for Pd and −0.41 eV for Al, in equilibrium with solid Sr₂Ge from the Materials Project, solid SrGe from the Materials Project and solid PdAl from the Materials Project. The higher the heat at saturation, the less dissolves.", "With the Pd on Al, relaxing moves the nearest atoms: 2 Ge by 0.04 Å outwards; 1 Al by 0.10 Å inwards. The Pd stays on the site, and as nearest neighbours has 1 Al at 2.45 Å and 2 Ge at 2.59 Å. By the cell's stress and the host's bulk modulus, each atom of Pd would hardly change the crystal's volume, by 0.1 Å³. The Pd has next to no moment.", "On Ge the Pd would change the volume by +4.2 Å³, and has 2 Al at 2.47 Å. On Sr2 it would change the volume by −7.3 Å³, ends 1.45 Å off the site, and has 2 Al at 2.59 Å, 2 Ge at 2.70 Å and 1 Sr at 2.93 Å. On Sr1 it would change the volume by −6.9 Å³, ends 1.47 Å off the site, and has 4 Al at 2.67 Å and 1 Sr at 2.88 Å.", "No site between the atoms was calculated. Each cell was relaxed again after the Pd had been pushed 0.3 Å off its place, so that no symmetry could hold it. That lowered the cell's energy by 0.34 eV for the lone Pd on Sr2 and 1.44 eV for the lone Pd on Sr1, and the results above are for those forms. A lower form may still have been missed. Zero-point motion and the entropy of vibrations are left out."]}, "run_times": {"this_property": ["Choice of a supercell: 3 s on 16 vCPUs (AMD EPYC).", "r²SCAN single point, 15 runs: from 26 s (7 atoms, 864 k-points) to 5.4 min (56 atoms, 108 k-points) on 16 vCPUs (AMD EPYC), summing to 31 min.", "r²SCAN relaxation in a fixed cell, 15 runs (56 atoms, 16 k-points): from 16 s (4 steps) to 3.4 min (spin-polarised, 7 steps) on 16 vCPUs (AMD EPYC), summing to 19 min.", "Together these used 13 vCPU-hours.", "Its runs, timed or not, include those on the perfect crystal, but not any shared ones behind its elements' energies and its competing phases."]}}